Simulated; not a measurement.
{"formula": "C15H23NO5", "space_group": "P1", "property": "spin–orbit splittings at the band edges", "method": {"name": "r²SCAN with spin–orbit coupling", "program": "dft", "known_error": "In our tests on 11 semiconductors with no atom heavier than tellurium, r²SCAN's split-off energies were typically 5% under the measured ones (in Carrier and Wei, arXiv:cond-mat/0403409), while its gaps are usually too narrow, and its spin splittings have had only one test against measurement (Sakano et al., arXiv:1205.3005)."}, "notes": ["The bands, and so the gap, were made self-consistent with spin–orbit coupling, with no atom moved.", "Coordinates of k are in the reciprocal axes of the conventional cell.", "The remaining notes are on the crystal's structure and ground state.", "In a crystal of molecules, the gap in r²SCAN+rVV10 was typically 35 to 45% narrower than by G₀W₀ in our tests."], "structure": {"cell": {"a": 6.082, "b": 7.807, "c": 8.508, "alpha": 70.68, "beta": 71.23, "gamma": 82.26}, "sites": [["C", "1a", 0, 0, 0], ["C", "1a", 0.0043, 0.8145, 0.1417], ["C", "1a", 0.0114, 0.3991, 0.4455], ["C", "1a", 0.0626, 0.139, 0.0687], ["C", "1a", 0.1446, 0.9147, 0.4073], ["C", "1a", 0.1829, 0.0043, 0.8274], ["C", "1a", 0.2361, 0.4471, 0.3839], ["C", "1a", 0.3956, 0.4136, 0.2321], ["C", "1a", 0.4517, 0.4865, 0.7378], ["C", "1a", 0.608, 0.4855, 0.1463], ["C", "1a", 0.7162, 0.9672, 0.5248], ["C", "1a", 0.7582, 0.0453, 0.9761], ["C", "1a", 0.8493, 0.4518, 0.591], ["C", "1a", 0.9139, 0.9597, 0.365], ["C", "1a", 0.9287, 0.6638, 0.0974], ["H", "1a", 0.0427, 0.2769, 0.9855], ["H", "1a", 0.1292, 0.7888, 0.5153], ["H", "1a", 0.143, 0.9112, 0.7697], ["H", "1a", 0.1845, 0.7793, 0.1439], ["H", "1a", 0.1814, 0.0245, 0.447], ["H", "1a", 0.1907, 0.1416, 0.7357], ["H", "1a", 0.2452, 0.1164, 0.0683], ["H", "1a", 0.2906, 0.9002, 0.297], ["H", "1a", 0.2933, 0.5207, 0.4513], ["H", "1a", 0.285, 0.4657, 0.7267], ["H", "1a", 0.355, 0.9656, 0.845], ["H", "1a", 0.3376, 0.3304, 0.1741], ["H", "1a", 0.4682, 0.4057, 0.8653], ["H", "1a", 0.4675, 0.629, 0.7214], ["H", "1a", 0.5524, 0.9911, 0.4931], ["H", "1a", 0.6256, 0.6466, 0.2949], ["H", "1a", 0.628, 0.0449, 0.0995], ["H", "1a", 0.7154, 0.4569, 0.0281], ["H", "1a", 0.7127, 0.8395, 0.6289], ["H", "1a", 0.7105, 0.9482, 0.9257], ["H", "1a", 0.7397, 0.078, 0.5685], ["H", "1a", 0.7559, 0.1803, 0.8828], ["H", "1a", 0.9433, 0.331, 0.3795], ["O", "1a", 0.0545, 0.6059, 0.9811], ["O", "1a", 0.6268, 0.4309, 0.6019], ["O", "1a", 0.8571, 0.8225, 0.3073], ["O", "1a", 0.8988, 0.5086, 0.6925], ["O", "1a", 0.9137, 0.1317, 0.2382], ["N", "1a", 0.7067, 0.6049, 0.1891]], "relaxed_in": "r²SCAN+rVV10", "starting_structure": "a measured one from the Crystallography Open Database"}, "values": {"r²SCAN_gap_without_the_coupling_eV": 2.49, "r²SCAN_gap_with_the_coupling_eV": 2.49, "valence_top_at": "zone-boundary point k = (0, 0, 0.5)", "conduction_bottom_at": "zone-boundary point k = (0, 0.5, 0.5)", "valence_spin_splitting_meV": 0, "valence_spin_splitting_coefficient_α_eV_Å": "under 0.05", "conduction_spin_splitting_meV": 0, "conduction_spin_splitting_coefficient_α_eV_Å": "under 0.05"}, "ground_state": {"method": "r²SCAN+rVV10", "program": "dft", "energy_above_hull_meV_per_atom": 168, "magnetic_order": "none"}, "notes_on_the_results": {"notes": ["Without the coupling, neither edge is a threefold level that lies clear of the other bands, so no split-off energy is given.", "Spins at the valence edge: the band's two branches lie within 1 meV of each other. Near the zone-boundary point k = (0, 0, 0.5) they have no splitting that is linear in k, or one with a coefficient under 0.05 eV Å.", "Spins at the conduction edge: the band's two branches lie within 1 meV of each other. Near the zone-boundary point k = (0, 0.5, 0.5) they have no splitting that is linear in k, or one with a coefficient under 0.05 eV Å.", "The remaining notes are on the crystal's structure and ground state.", "Its volume ends 6% smaller than in the measured structure from which it began. The calculation leaves out thermal and zero-point expansion."]}, "run_times": {"this_property": ["r²SCAN single point, 2 runs (44 atoms): 7 s (36 k-points) and 19 s (112 k-points) on 16 vCPUs (AMD EPYC).", "r²SCAN single point with band energies, 2 runs (44 atoms, 36 k-points): 11 s (bands at 59 k-points) and 20 s (bands at 112 k-points) on 16 vCPUs (AMD EPYC).", "r²SCAN+SOC single point with band energies (44 atoms, 36 k-points, with a search for the band edges over many further k-points): 59 s on 16 vCPUs (AMD EPYC).", "Together these used 31 vCPU-minutes."]}}